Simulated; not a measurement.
{"formula": "Sr2Ge3O8", "space_group": "P2_1/c", "property": "relaxed structure and formation energy", "method": {"name": "r²SCAN", "program": "dft", "known_error": "On oxides and halides in our tests, it missed measured formation enthalpies by 0.07 eV per atom and volumes by 1% on average. Its competing phases and elements may have used any of our builds. Put on one zero, their energies agreed within 0.13 meV per atom in nine of ten, but about one magnetic run in fifty ended in another state."}, "notes": ["A learned potential took the relaxation's first steps, and DFT finished it. No distortion of lower symmetry was looked for, except any that an order of spins or orbitals brings, so the crystal may be unstable against one.", "The hull is built from a list of measured and predicted phases of these elements, in the same method. Most of those were relaxed by a learned potential and then loosely by DFT, which in a few left the potential's cell as it was.", "A label such as Sr1 counts that element's sites, in the structure's order.", "The formation energy is relative to fcc Sr (ferromagnetic in r²SCAN, unlike the real metal; the moments lower that metal by about 8 meV per Sr atom), diamond Ge and O₂ molecules.", "The gap in r²SCAN is typically 20 to 30% too narrow, by our tests."], "structure": {"cell": {"a": 12.298, "b": 4.594, "c": 14.061, "beta": 93.91}, "sites": [["Sr", "4e", 0.0892, 0.2174, 0.1002], ["Sr", "4e", 0.3567, 0.7255, 0.0277], ["Ge", "4e", 0.1358, 0.175, 0.3846], ["Ge", "4e", 0.2173, 0.6766, 0.2664], ["Ge", "4e", 0.4764, 0.6693, 0.319], ["O", "4e", 0.0077, 0.2494, 0.4206], ["O", "4e", 0.1179, 0.6917, 0.8412], ["O", "4e", 0.1765, 0.1932, 0.7715], ["O", "4e", 0.2234, 0.7287, 0.6503], ["O", "4e", 0.2323, 0.2168, 0.4781], ["O", "4e", 0.3381, 0.7263, 0.3408], ["O", "4e", 0.455, 0.249, 0.075], ["O", "4e", 0.4966, 0.2078, 0.7965]], "relaxed_in": "r²SCAN", "before_relaxation": {"source": "a calculated one from the Open Quantum Materials Database", "space_group": "P2_1/c", "cell": {"a": 12.228, "b": 4.497, "c": 14.092, "beta": 94.19}, "sites": [["Sr", "4e", 0.091, 0.2248, 0.0998], ["Sr", "4e", 0.3552, 0.7354, 0.0259], ["Ge", "4e", 0.1356, 0.1794, 0.3849], ["Ge", "4e", 0.218, 0.6813, 0.2652], ["Ge", "4e", 0.4781, 0.6754, 0.32], ["O", "4e", 0.0055, 0.2485, 0.421], ["O", "4e", 0.1161, 0.7019, 0.8423], ["O", "4e", 0.1801, 0.2039, 0.77], ["O", "4e", 0.2232, 0.7303, 0.6481], ["O", "4e", 0.2337, 0.2288, 0.4786], ["O", "4e", 0.3386, 0.7412, 0.3417], ["O", "4e", 0.4524, 0.2479, 0.0727], ["O", "4e", 0.4947, 0.2176, 0.7983]]}}, "values": {"formation_energy_eV_per_atom": -2.329, "energy_above_hull_meV_per_atom": 33, "cohesive_energy_eV_per_atom": 5.25, "band_gap_eV": 3.73, "gap_is_direct": true, "least_direct_gap_eV": 3.73, "density_g_per_cm3": 4.37, "volume_Å3_per_atom": 15.24, "magnetic_order": "none", "dimensions_of_bonding": 3, "is_polar": false, "nearest_neighbours_Å": {"Ge–O": 1.7, "Sr–O": 2.47}, "neighbours": {"Sr1": "8 O at 2.47 to 3.09 Å", "Sr2": "8 O at 2.47 to 3.04 Å", "Ge1, Ge2 and Ge3": "4 O at 1.70 to 1.80 Å [GeO₄, with angles of 93 to 128°]", "O1 and O7": "1 Ge at 1.70 to 1.72 Å and 3 Sr at 2.47 to 2.81 Å", "O2, O3 and O6": "2 Ge at 1.77 to 1.80 Å (117 to 131° apart) and 1 Sr at 2.60 to 2.76 Å", "O4 and O5": "1 Ge at 1.70 to 1.72 Å and 3 Sr (2 at 2.47 to 2.69 and 1 at 3.04 to 3.09 Å)", "O8": "2 Ge at 1.77 and 1.78 Å (121° apart) and 1 Sr at 2.97 Å"}, "shortest_distances_of_other_pairs_Å": {"Ge–Ge": 3.04, "Sr–Ge": 3.16, "Sr–Sr": 3.99}, "lowest_mixture_of_other_formulas": [{"formula": "SrGeO3", "space_group": "P-1", "share_of_atoms": 0.641, "formation_energy_eV_per_atom": -2.521, "structure_is_from": "the Materials Project"}, {"formula": "SrGe4O9", "space_group": "P321", "share_of_atoms": 0.359, "formation_energy_eV_per_atom": -2.076, "structure_is_from": "the Materials Project"}], "energy_above_that_mixture_meV_per_atom": 33}, "notes_on_the_results": {"notes": ["Through its 8 O, Sr1 shares edges with 6 Sr and 3 Ge, and corners with 4 Ge. Through its 8 O, Sr2 shares edges with 6 Sr and 2 Ge, and corners with 6 Ge. Through its 4 O, Ge1 shares edges with 2 Sr, and corners with 4 Sr and 2 Ge (Ge–O–Ge 117°). Through its 4 O, Ge2 shares an edge with 1 Sr, and corners with 4 Sr and 3 Ge (Ge–O–Ge 117 to 131°). Through its 4 O, Ge3 shares edges with 2 Sr, and corners with 2 Sr and 3 Ge (Ge–O–Ge 121 to 131°).", "Another structure of this formula, one from Alexandria in space group C2/m, lies 18 meV per atom above the crystal.", "No moments survive from a start with parallel spins.", "The band gap is direct, at Γ. The valence bands are as high at the zone-boundary point k = (0.5, 0, 0), to within 0.01 eV. Here k is in the reciprocal axes of the conventional cell."]}, "run_times": {"relaxation_and_ground_state": ["The learned potential PET-MAD, first guess at the structure, which DFT may not use (52 atoms): 20 s on 4 vCPUs (AMD EPYC).", "r²SCAN single point, 2 runs (52 atoms): 20 s (12 k-points, spin-polarised) and 22 s (48 k-points) on 16 vCPUs (AMD EPYC).", "r²SCAN relaxation (52 atoms, 12 k-points, 6 steps): 23 s on 16 vCPUs (AMD EPYC).", "r²SCAN single point with band energies, 2 runs (52 atoms, 12 k-points): 18 s (bands at 11 k-points) and 35 s (bands at 43 k-points) on 16 vCPUs (AMD EPYC).", "Together these used 33 vCPU-minutes."]}}